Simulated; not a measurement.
{"formula": "TiCd", "space_group": "P4/nmm", "property": "electric field gradients and quadrupole couplings", "method": {"name": "r²SCAN", "program": "dft", "known_error": "In our tests on 74 crystals, none a known magnet or with a U, 83 quadrupole couplings lay typically 10% from the measured ones, but small ones can be far off, and in four salts with nearly degenerate d orbitals Fe's Mössbauer splittings were mostly 1.6 to 3 times too large."}, "notes": ["The gradients are for atoms at rest. Vzz is the tensor's principal value of largest size. A coupling is the size of eQVzz/h, for the isotope's tabulated quadrupole moment Q (Stone, IAEA, INDC(NDS)-0833, 2021).", "The gradients are those of the magnetic state, whose order, uneven filling of the orbitals or slight distortion can give a site a gradient or an asymmetry that the structure's symmetry forbids. Where it makes a site's atoms differ, the largest is given. An NQR line leaves out the hyperfine field of that order, which would split it."], "caution": "Some of these results are doubtful; see the notes after them.", "values": {"sites": {"Ti": {"Vzz_1e21_V_per_m2": -0.99, "asymmetry": 0.0, "Vzz_axis": "along c", "isotope": "49Ti", "quadrupole_coupling_size_MHz": 5.92, "highest_NQR_line_MHz": 1.27}, "Cd": {"Vzz_1e21_V_per_m2": -5.42, "asymmetry": 0.0}}}, "structure": {"origin_choice": 2, "cell": {"a": 2.873, "c": 9.115}, "sites": [["Ti", "2c", 0.25, 0.25, 0.1124], ["Cd", "2c", 0.25, 0.25, 0.6328]], "relaxed_in": "r²SCAN", "starting_structure": "a measured one from the Crystallography Open Database"}, "ground_state": {"method": "r²SCAN", "program": "dft", "energy_above_hull_meV_per_atom": 0, "magnetic_order": "antiferromagnetic"}, "notes_on_the_results": {"notes": ["At Cd, a coarser mesh of k-points may change the gradient by up to a quarter, or by 0.04 × 10²¹ V/m² where it is small.", "The remaining notes are on the crystal's structure and ground state.", "Only some starts reach its moments, and DFT often gives such a metal moments that the real one lacks, so this one's may not be real."]}, "run_times": {"this_property": ["r²SCAN single point with electric field gradients, 2 runs (4 atoms, spin-polarised): 62 s (5,292 k-points) and 1.8 min (13,456 k-points) on 16 vCPUs (AMD EPYC)."]}}